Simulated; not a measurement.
{"formula": "La8RuSn2", "space_group": "C2/m", "property": "plasma frequency and Fermi velocity", "method": {"name": "r²SCAN", "program": "The DFT code and BoltzTraP2 26.3.1", "known_error": "In our tests on 28 metals, its plasma frequencies missed the measured ones by 13% in the median and were mostly too high, most of all in the magnets Fe and FeSn, at 1.7 and 2.6 times the measured."}, "notes": ["BoltzTraP2 interpolated the bands from 3851 irreducible k-points. The sums over the Fermi surface are at 300 K, without spin–orbit coupling. The plasma frequency is Drude's, unscreened. All electrons are taken to have one mean free path λ, which isn't calculated. Correlations that make electrons heavier are left out."], "structure": {"cell": {"a": 18.651, "b": 5.704, "c": 6.984, "beta": 111.4}, "sites": [["La", "4i", 0.093, 0, 0.3948], ["La", "4i", 0.1415, 0, 0.9116], ["La", "4i", 0.2874, 0, 0.7598], ["La", "4i", 0.5002, 0, 0.7766], ["Ru", "2a", 0, 0, 0], ["Sn", "4i", 0.3239, 0, 0.3131]], "relaxed_in": "r²SCAN", "starting_structure": "a calculated one from the Alexandria database"}, "values": {"plasma_frequency_eV": 2.27, "rms_fermi_velocity_1e5_m_per_s": 2.42, "resistivity_times_mean_free_path_1e-16_ohm_m2": 25.1, "lowest_plasma_frequency_eV": 1.84, "highest_plasma_frequency_eV": 2.67, "resistivity_times_mean_free_path_along_best_axis_1e-16_ohm_m2": 19.2, "resistivity_times_mean_free_path_along_worst_axis_1e-16_ohm_m2": 33.9}, "ground_state": {"method": "r²SCAN", "program": "dft", "energy_above_hull_meV_per_atom": 58, "magnetic_order": "none"}, "notes_on_the_results": {"notes": ["The plasma frequency is 2.67 eV at 12° from the normal to the ab plane, 2.22 at 12° from a and 1.84 along b, with a root mean square of 2.27. On their own k-mesh, these sums have 1.05 states per eV and atom at the Fermi level.", "The resistivity times λ is 19.2 × 10⁻¹⁶ Ω m² at 16° from the normal to the ab plane, 26.3 at 16° from a and 33.9 along b, with a harmonic mean of 25.1."]}, "run_times": {"this_property": ["r²SCAN single point with band energies, 11 runs (11 atoms, 144 k-points): from 15 s (bands at 164 k-points) to 1.9 min (bands at 1,284 k-points) on 16 vCPUs, summing to 12 min.", "BoltzTraP2, band interpolation and Boltzmann transport, 4 runs (11 atoms): from 2 s (7 bands, 70 irreducible k-points) to 5 s (8 bands, 1,214 irreducible k-points) on 4 vCPUs (AMD EPYC), summing to 11 s.", "BoltzTraP2, band interpolation and Boltzmann transport (11 atoms, 8 bands, 3,851 irreducible k-points): 29 s on 32 vCPUs (AMD EPYC).", "Together these used 3.3 vCPU-hours."]}}